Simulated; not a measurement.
{"formula": "Ba2LuIrO6", "space_group": "Fm-3m", "property": "phonon-limited electrical resistivity", "method": {"name": "Harmonic phonons and their coupling to each spin's electrons by linear response in PBEsol, without spin–orbit coupling, and then the Boltzmann equation with the spins held in the ground state's order, whose result our own script scales to the converged plasma energies", "program": "dft", "known_error": "It leaves out magnons and disorder of the spins, and in our tests it gave 0.24 to 0.79 times the measured resistivities of seven magnets that are ordered at 300 K, and Fe's current a polarisation of 21%, against 77% measured in a film (arXiv:2412.20531)."}, "notes": ["The mesh of phonons stands for a supercell 12 Å wide.", "The current is shared between the spins by Ziman's formula, as if only phonons scattered, and no collision flipped a spin.", "Magnons and disorder of the spins are left out. They add to the resistivity and mix the two spins' currents, the more so the nearer the ordering temperature is, which isn't calculated here. Spin–orbit coupling, which mixes the spins, is left out too, and may matter with Ir.", "A magnet's phonons are interpolated plainly, with no correction from the mesh for the Fermi surface, which can put λ a fifth or more off.", "These numbers are for spins that are held in order, which can itself make directions differ. If the real crystal orders only below 300 K, or not at all, then at 300 K its current isn't polarised, and any disordered moments may scatter more than the phonons do.", "It's in PBEsol since we don't run r²SCAN's linear response on magnets.", "The remaining notes are on the crystal's structure and ground state.", "Without a U, r²SCAN can turn an insulating oxide or halide with moments into a metal.", "The magnetic orders were compared without spin–orbit coupling, which is strong on Ir, and can change which is lowest.", "r²SCAN can give a metal moments that are too large, or that the real one lacks, and can choose the wrong order."], "caution": "Some of these results are doubtful; see the notes after them.", "structure": {"cell": {"a": 8.285}, "sites": [["Ba", "8c", 0.25, 0.25, 0.25], ["Lu", "4a", 0, 0, 0], ["Ir", "4b", 0.5, 0.5, 0.5], ["O", "24e", 0.2623, 0, 0]], "relaxed_in": "r²SCAN", "starting_structure": "a calculated one from the Open Quantum Materials Database"}, "values": {"resistivity_300K_microohm_cm": 71, "current_weighted_mean_free_path_300K_nm": 5.3, "currents_spin_polarisation_towards_the_majority_percent": -100, "carriers_by_spin": {"majority": {"has_next_to_no_states_at_fermi_level": true}, "minority": {"plasma_energy_eV": 2.0, "states_at_fermi_level_per_eV_per_atom": 0.31, "electron_phonon_coupling_lambda": 0.28, "transport_electron_phonon_coupling": 0.31}}}, "ground_state": {"method": "r²SCAN", "program": "dft", "energy_above_hull_meV_per_atom": 0, "magnetic_order": "ferromagnetic"}, "repeats": [{"of": "the Boltzmann equation for a magnet", "report": ["It gave no result. It was stopped before it finished."]}], "notes_on_the_results": {"notes": ["The values aren't for the structure given, but for the one to which it relaxes again in PBEsol, where its volume is 1.8% smaller. The moments within its atoms' spheres are 4% below the ground state's, and its net moment is 2.00 μB per formula unit, against the ground state's 2.00.", "Any mean free path isn't scaled to the converged plasma energies, and its convergence wasn't checked. With an eighth of the points on the mesh for the Fermi surface, the resistivity differs by 7%. For a spin that carries much of the current, the density of states on the mesh for the Fermi surface is 3% below the converged one, so λ is probably about as much too low. The phonons' own mesh wasn't refined.", "The remaining notes are on the crystal's structure and ground state.", "The Ir ions lie on a symmetry axis and, by a rough count from the net moment, may have their d level partly filled. Uniform strains that split it led to no clearly lower state, but no run started from a Jahn–Teller distortion that alternates from ion to ion. So r²SCAN could have missed a gap that needs such a distortion, or an order of the orbitals or charges.", "By the formula's charges, its Ir has four 5d electrons, and in an octahedron spin–orbit coupling usually leaves such an ion with no moment (J = 0). So the real crystal may well have no moments on Ir, and no order of them. In our tests K₂OsBr₆ and Ba₂YIrO₆ kept their moments even with the coupling, though both are really non-magnetic (Warzanowski et al., doi:10.1103/PhysRevB.108.125120, 2023; and Hammerath et al., arXiv:1707.06027, 2017)."]}, "run_times": {"this_property": ["PBEsol single point, 2 runs (10 atoms, spin-polarised): 8 s (4×4×4 k-mesh) and 16 s (9×9×9 k-mesh) on 4 vCPUs (AMD EPYC).", "PBEsol relaxation (10 atoms, 7×7×7 k-mesh, spin-polarised, 5 steps): 10 s on 4 vCPUs (AMD EPYC).", "PBEsol DFPT electron–phonon coupling with its ground state and Boltzmann resistivity (10 atoms, 6×6×6 k-mesh, 2×2×2 q-mesh, 18×18×18 fine k- and q-mesh, spin-polarised): 10 min on 16 vCPUs (AMD EPYC).", "Together these used 2.8 vCPU-hours."]}}